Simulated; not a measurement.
{"formula": "ZrNi6Al", "space_group": "P4/mmm", "property": "optical response and colour of a metal", "method": {"name": "r²SCAN", "program": "dft", "known_error": "In our tests on 21 metals, its reflectance near 633 nm missed the measured one by 4 percentage points in the median, but by 19 to 28 in copper, TiN and AuAl₂, and in an earlier test by 38 in VN."}, "notes": ["The spectrum is that of independent particles, without local fields or spin–orbit coupling. The free electrons' damping isn't calculated, but taken as 0.1 eV. The transitions between bands are smeared by 0.1 eV, and their lifetimes, which would smooth peaks and dips, are left out.", "A reflectance is a flat surface's at normal incidence, and the colour is that of its mirror reflection in daylight. They and ε are means over polarisations. The film is free-standing and has that mean ε, and the sunlight is AM1.5G. The sphere is far smaller than the wavelength, and a value for a range is a mean over photon energy.", "These are the figures of the magnetic order that is given, and can change much with that order. The plasma energy and colour can be far off if the moments are false.", "The lowest plasmon is taken as the first energy at which ε₁ rises through zero with an ε₂ under 2, or under 5 if that zero is sharp. The strongest peak of energy loss can lie far higher. Over 8 eV ε₁ often grazes zero, so the plasmon can be many eV wide, and another zero could have counted. Its energy hasn't been tested against measurement."], "caution": "The crystal's structure or ground state is in some doubt; see the notes after the results.", "values": {"unscreened_plasma_energy_of_free_electrons_eV": 2.95, "least_unscreened_plasma_energy_over_polarisations_eV": 2.73, "polarisation_of_plasmon_and_onset": "across c", "lowest_plasmon_eV": 16.09, "interband_onset_eV": null, "reflectance_percent": {"450 nm": 57, "550 nm": 63, "633 nm": 66, "650 nm": 67}, "permittivity_at_633_nm": {"ε1": -7.6, "ε2": 36}, "interband_ε2": {"0.5 eV": 24, "0.75 eV": 33, "1 eV": 40, "1.25 eV": 45, "1.5 eV": 44, "2 eV": 33, "3 eV": 16, "5 eV": 8.5}, "plasmonic_quality_−ε1/ε2_at_633_nm": 0.21, "colour_CIELAB": {"L*": 83, "a*": 1, "b*": 5, "C*": 6}, "sunlight_absorbed_by_an_opaque_piece_percent": 39, "daylight_through_a_10_nm_film_percent": 16, "width_of_hyperbolic_range_eV": 0.0, "absorption_of_a_small_sphere_in_water_um2_per_um3": {"400 to 700 nm": 13, "700 to 1350 nm": 2.7}, "mean_interband_ε2_from_800_to_2500_nm": 39}, "structure": {"cell": {"a": 3.665, "c": 7.07}, "sites": [["Zr", "1a", 0, 0, 0], ["Ni", "1c", 0.5, 0.5, 0], ["Ni", "1d", 0.5, 0.5, 0.5], ["Ni", "4i", 0, 0.5, 0.2661], ["Al", "1b", 0, 0, 0.5]], "relaxed_in": "r²SCAN", "starting_structure": "a guess, made by putting other elements into another crystal's structure, and relaxing or resizing it with learned potentials"}, "ground_state": {"method": "r²SCAN", "program": "dft", "energy_above_hull_meV_per_atom": 10, "magnetic_order": "ferromagnetic"}, "notes_on_the_results": {"notes": ["The free electrons' plasma energy is 2.95 eV (3.1 across c and 2.7 along c). The plasmon is given for light polarised across c, where the crystal conducts best. That polarisation's ε₁ first rises through zero at 0.41 eV, but with an ε₂ of 31 that is too damped to count as a plasmon. The lowest zero that is sharp, or has little loss, is the plasmon at 16.09 eV.", "Up to 8 eV, the mean ε₂ of the transitions between bands has a local peak of 47 at 1.4 eV. For light polarised across c, the ε₂ of the transitions between bands is already over 1 at 0.3 eV, the lowest energy that is looked at, so no onset is given. A clear window, in which it stays under 1 just above the plasmon, is looked for only where the plasmon lies under 5 eV.", "The absorption of a small sphere of it in water has no strong, clear peak between 0.5 and 5 eV, but rises to 62 μm² per μm³ by 5 eV. The sphere's plasmon needs ε₁ near −3.5 and a small ε₂.", "From 3.29 eV to 3.80 eV, ε₁ is negative for one polarisation and positive for another, and that is the widest of several such stretches. But to count as hyperbolic it has to be larger in size than ε₂ in both, and no such range is 0.05 eV wide. Within that stretch it comes nearest at 3.52 eV, where ε is −2.8 + 14i across c and 1.3 + 12i along c.", "The remaining notes are on the crystal's structure and ground state.", "DFT often gives a metal weak moments that the real one lacks, so this one's may not be real."]}, "run_times": {"this_property": ["r²SCAN single point with independent-particle optics (8 atoms, 968 k-points, 67 empty bands, k·p interpolation between the k-points, spin-polarised): 25 min on 4 vCPUs (AMD EPYC)."]}}